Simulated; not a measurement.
{"formula": "SnS2", "space_group": "P6_3mc", "property": "vacancy", "of": {"defect": "Sn vacancy", "charge": 0}, "method": {"name": "r²SCAN+rVV10 supercell, relaxed in a fixed cell", "program": "dft", "known_error": "In 25 pure metals the vacancy's energy was 0.3 eV from the measured one on average and up to 1.1 eV off, and five vacancies other than O's in compounds with a gap were 0.2 to 1.1 eV too low; no alloy or metallic compound was checked, and of magnetic compounds only two oxides, whose O vacancies were 0.3 and 0.9 eV too high."}, "notes": ["It is in a supercell of 72 atoms that repeats every 11.9 Å.", "In the compound the chemical potential of Sn is at most its element's, and wherever it is lower, the vacancy costs less by as much.", "Only the neutral defect was calculated, though in a crystal with a gap a charged one may cost less.", "The values leave out spin–orbit coupling.", "The remaining notes are on the crystal's structure and ground state.", "The gap in r²SCAN+rVV10 is typically 20 to 30% too narrow, by our tests."], "caution": "Some of these results are doubtful; see the notes after them.", "values": {"formation_energy_with_its_atom_put_in_its_element_eV": 3.94, "element_as": "grey Sn (space group Fd-3m)", "change_of_net_moment_muB": 0.0}, "structure": {"cell": {"a": 3.661, "c": 11.943}, "sites": [["Sn", "2b", "1/3", "2/3", 0], ["S", "2a", 0, 0, 0.1227], ["S", "2b", "1/3", "2/3", 0.3774]], "relaxed_in": "r²SCAN+rVV10", "starting_structure": "a calculated one from the Materials Project"}, "ground_state": {"method": "r²SCAN+rVV10", "program": "dft", "energy_above_hull_meV_per_atom": 0, "magnetic_order": "none"}, "notes_on_the_results": {"notes": ["With no atom moved, it would take 7.34 eV in a run without spin, and perhaps far less with spin.", "Relaxing moves the nearest atoms: 6 S by between 1.65 Å inwards and 0.20 Å outwards. That counts only the distance from the site, and the whole move is up to 2.27 Å. The distances that shorten by 0.4 Å or more, to under 3.6 Å, are 2 S–S from 3.66 to 2.10 Å, 2 S–S from 3.61 to 3.11 Å and 1 S–S from 5.14 to 3.31 Å.", "The crystal's gap in r²SCAN+rVV10 is 1.56 eV, and the vacancy leaves 2.0 electrons in it, about 0.7 eV above the valence band. Further filled levels lie up to about 0.3 eV above the valence band.", "A learned potential (PET-OMat) gave DFT its first guess. It also pushed the atoms around this vacancy to look for other minima, and the lowest that it reached in that way led DFT to the form that counts. Such a search can miss a still lower one. Five further starting structures for DFT had a new bond or two between the vacancy's anions. Those gave no clearly lower form. Also relaxed: the same site from a starting structure with bonded anions, 0.87 eV higher (its largest move is S's 0.79 Å, its shortest new contact is S–S at 2.15 Å and its highest filled level lies about 0.5 eV above the valence band); the same site from a starting structure with bonded anions, 1.02 eV higher (its largest move is S's 1.07 Å, its shortest new contact is S–S at 2.00 Å and its highest filled level lies about 0.5 eV above the valence band); the same site from a starting structure with bonded anions, 1.28 eV higher (its largest move is S's 0.90 Å, its shortest new contact is S–S at 1.92 Å and its highest filled level lies about 0.5 eV above the valence band); the same site from a starting structure with bonded anions, 1.31 eV higher; the same site from the undistorted crystal, 2.53 eV higher."]}, "run_times": {"this_property": ["The learned potential PET-OMat, relaxations of a supercell with a vacancy (71 atoms, 1 defect position): 53 s on 16 vCPUs (AMD EPYC).", "r²SCAN+rVV10 relaxation in a fixed cell, 9 runs (2×2×2 k-mesh): from 28 s (71 atoms, 4 steps) to 2.8 min (71 atoms, 17 steps) on 16 vCPUs (AMD EPYC), summing to 11 min.", "r²SCAN+rVV10 single point, 18 runs (71 atoms): from 19 s (2×2×2 k-mesh) to 71 s (2×2×2 k-mesh, spin-polarised) on 16 vCPUs (AMD EPYC), summing to 16 min.", "r²SCAN+rVV10 single point, 2 runs (6 atoms): 5 s (96 k-points) and 10 s (324 k-points) on 4 vCPUs (AMD EPYC).", "Together these used 7.5 vCPU-hours.", "Its runs, timed or not, include those on the perfect crystal, but not any shared ones behind its element's energy."]}}